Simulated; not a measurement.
{"film": "amorphous In–Ga–Zn oxide (In:Ga:Zn = 1:4:1)", "defect": "one added H", "method": "Plane-wave PAW DFT in VASP 6.6.1, with the potentials In_d, Ga_d_GW, Zn, O and H, at 450 eV, in a periodic amorphous cell of about 72 metal atoms, made self-consistent at the one k-point (¼, ¼, ¼). Each run begins with a rough one in PBEsol, which in a charged cell gives a BRMIX warning, as it starts from neutral atoms. Every run is a single point at a structure that r²SCAN relaxed in our DFT code, in a cell that a learned potential had quenched. A defect's structure is a minimum from a search about one site. It needn't be the lowest there, nor its charge the stable one. The cell has one defect for about 100 O, and a uniform background cancels any charge. Its O are matched to the perfect film's by the least movement, which also names any vacant site, and a distance from the defect is from the nearest of that site and its H. r²SCAN and LAK are meta-GGAs, and HSE06 is a screened hybrid. A shift is a core electron's binding energy, as XPS sees it, less its element's mean in the perfect cell. An initial-state shift has no hole, and is that of the depth of r²SCAN's 1s level, for the metals too. A shift with the hole comes from the cost in total energy of taking an electron from one atom's O 1s, In 3d, Ga 2p or Zn 2p shell and out of the cell, while the valence electrons relax, without spin, and the atoms and the other core electrons are held. That cost less the 1s level's depth is set against its mean over eight O, or two atoms of that metal, drawn at random from the perfect cell, and the difference is added to the initial-state shift. A defect's cell is aligned with the perfect one on the levels of the half of the atoms that lie furthest from the defect. The atoms described are any hydroxyl's O, the nearest metal to any H on metal and, where electrons are trapped, the nearby metal or pair of metals whose spheres gain most s electrons in r²SCAN. Beside an H, those must also match the metals that hold the electrons in our DFT code. If that leaves no O or no metal, the most changed one is added, which is that within 4 Å whose 1s level the defect moves most, up or down. In, Ga and Zn count as bonded to O within 2.65, 2.35 and 2.5 Å, and to H within 2.45, 2.2 and 2.25, and H to O within 1.3.", "film's_making": "The film is modelled by 8 cubic, periodic and stoichiometric cells of 174 atoms, with no surface and no hydrogen of their own. A learned potential cooled each from a melt, at 10 K/ps from 1,900 to 700 K, at no pressure. r²SCAN relaxed the cells to zero pressure, though a cube keeps a shear stress of about 1 GPa, and aged them: it put a vacancy (neutral, and +2) or a proton at each O, or a hydride beside each metal atom, relaxed, undid that and relaxed again, and kept any form that was over 0.04 eV lower with no O–O or metal–metal bond. A wider search can still find lower ones. A sputtered or ALD film isn't made so, and its structure may differ.", "known_errors": "An initial-state shift can have the wrong sign beside a defect: in our first 450 or so defects, r²SCAN's hole added 0.4 to 1.0 eV at a hydroxyl, and took 0.3 to 1.0 eV from a metal with trapped electrons, 0.2 ± 0.1 from a hydride's metal and 0.1 ± 0.2 from an O beside a vacancy. Beside a charged defect that was alone, with no free carriers, the shifts would be roughly 0.2 eV higher for each positive charge and lower for each negative one, which can be 100% of them, and that isn't added. The few drawn atoms leave the zero of the shifts with a hole unsure by about 0.04 eV, or 8% of a shift of 0.5 eV. In five defects' cells, a cutoff of 600 eV or four k-points moved r²SCAN's shifts by at most 0.01 eV, or 2% of their mean size. Between gases, such shifts were within about 5% of those of PySCF with all electrons, though each metal had only two or three gases. No larger cell was tried, and no second code has repeated a film.", "lab_check": "Against hydroxyls' measured O 1s shifts in eight crystalline hydroxides and oxyhydroxides, r²SCAN's were 14% (0.16 eV) off on average, mostly too small, which passes our bar of 25%. LAK's and HSE06's were 12% off. In amorphous InGaZnO₄, ZnGa₂O₄ and ZnAl₂O₄, seven separations of O 1s from a metal's line, less the same in that metal's own oxide, were 92% (0.23 eV) off in r²SCAN, which misses that bar, though the sources themselves scatter by 0.1 to 0.3 eV. The shifts of metal–metal bonds in GaSe and InSe had the right sign and were 33% too small, but are too few for a test. No shift at a vacancy or a hydride was checked.", "series": "XPS shifts: added H atoms in amorphous In–Ga–Zn oxide (In:Ga:Zn = 1:4:1)", "cell": {"name": "cell 3, site 134", "atoms_with_no_defect": "In12 Ga48 Zn12 O102", "side_Å": 12.95, "film's_density_g/cm³": 5.53}, "charge": "+1", "hydrogen_is": "a hydroxyl", "atoms_within_4_Å_of_the_defect_or_described_below,_by_their_numbers_in_this_cell,_xyz_in_Å": "H 174: 0.00 0.00 0.00; O 134: 0.19 0.83 0.45; O 77: -0.23 -0.64 -2.13; Ga 22: 1.33 1.74 -0.94; Ga 27: -1.17 -1.87 -0.90; O 96: -2.29 -0.36 -0.68; Zn 64: -1.60 1.46 1.12; O 102: -0.98 -2.30 0.93; Ga 51: -1.60 0.73 -2.15; O 147: 2.84 0.75 -0.02; O 167: -0.19 2.11 -2.04; O 123: 0.57 -2.82 -1.03; Zn 63: -0.86 -1.33 2.62; In 3: 2.46 -0.40 1.93; O 76: -1.10 0.57 3.18; O 159: 1.06 -1.59 3.10; Ga 25: 0.23 1.87 3.16; Zn 67: 2.59 -2.49 -0.80; O 142: 1.97 1.50 2.76; O 132: -0.60 3.08 1.99; O 104: -2.65 2.25 -1.34; O 150: -3.42 1.09 1.34; O 73: 1.88 3.41 -0.29; O 162: 2.61 1.67 -2.39; Ga 31: 0.57 -1.06 -3.74", "atoms": [{"line": "O 1s of atom 134", "is": "a hydroxyl's O", "neighbours_(and_how_many_O_each_metal_has)": "Zn at 2.01 Å (4 O), Ga at 2.01 Å (5 O); H at 0.966 Å", "from_the_defect_Å": 0.97, "in_the_perfect_film": "Ga at 1.91 Å (5 O), Zn at 1.92 Å (4 O), In at 2.44 Å (6 O)", "moved_from_there_Å": 0.31, "initial-state_shift_in_r²SCAN_eV": 1.11, "of_which_the_change_from_the_perfect_film_eV": 1.5, "shift_with_the_hole_eV": {"r²SCAN": 1.58, "LAK": 1.74, "HSE06": 1.61}}, {"line": "Ga 2p of atom 25", "is": "the most changed metal within 4 Å", "neighbours": "O at 1.82, 1.83, 1.85 and 1.88 Å; nearest metal Zn at 2.76 Å", "from_the_defect_Å": 3.68, "in_the_perfect_film": "O at 1.82, 1.84, 1.87 and 1.87 Å; nearest metal Zn at 2.87 Å", "moved_from_there_Å": 0.09, "initial-state_shift_in_r²SCAN_eV": 0.22, "of_which_the_change_from_the_perfect_film_eV": 0.32, "shift_with_the_hole_eV": {"r²SCAN": 0.23, "LAK": 0.24, "HSE06": 0.23}}], "other_atoms_within_4_Å": {"columns": "the atom (and its neighbours), its distance from the defect in Å, its initial-state shift in r²SCAN, and the change in that from the perfect film, in eV", "rows": ["O 77 (Ga3) 2.23 0.07 0.20", "Ga 22 (5 O) 2.38 0.25 0.32", "Ga 27 (5 O) 2.38 0.06 0.14", "O 96 (Ga3, was Ga3Zn) 2.41 -0.25 -0.09", "Zn 64 (4 O) 2.44 0.64 0.15", "O 102 (InGaZn) 2.67 -0.15 0.13", "Ga 51 (5 O) 2.78 0.01 0.08", "O 147 (InGa2Zn) 2.94 0.23 0.27", "O 167 (Ga3) 2.94 0.05 0.08", "O 123 (InGa2Zn) 3.06 0.10 -0.01", "Zn 63 (4 O) 3.06 0.12 0.07", "In 3 (5 O, was 6 O) 3.15 0.60 0.31", "O 76 (Ga2Zn2) 3.41 0.52 0.17", "O 159 (InGaZn) 3.64 0.17 0.19", "Zn 67 (4 O) 3.68 0.36 0.08", "O 142 (InGa2) 3.71 0.54 0.39", "O 132 (GaZn3, was GaZn2) 3.71 0.51 0.59", "O 104 (Ga3) 3.73 0.24 0.17", "O 150 (GaZn2) 3.83 -0.25 0.12", "O 73 (InGaZn2) 3.90 0.11 0.13", "O 162 (Ga3) 3.91 0.16 0.19", "Ga 31 (4 O) 3.93 -0.02 0.10"]}, "initial-state_shifts_in_r²SCAN_of_the_cell's_101_O_other_than_a_hydroxyl's": {"mean_change_from_the_perfect_film_of_the_14_within_4_Å_eV": 0.18, "greatest_eV": {"here": 0.81, "at_the_same_sites_in_the_perfect_film": 0.75}, "number_over_+0.8_eV": {"here": 1, "at_the_same_sites_in_the_perfect_film": 0}}, "rough_addition_to_the_shifts_beside_the_defect_if_it_were_alone,_with_no_background_or_free_carriers,_as_a_point_charge_in_the_film's_calculated_static_permittivity_eV": 0.22, "mean_seconds_for_one_hole_on_16_vCPUs,_with_the_last_two_starting_from_r²SCAN's_orbitals": {"the start in PBEsol": 290, "r²SCAN": 480, "LAK": 438, "HSE06": 2726}, "run_times": ["r²SCAN ground state, with core levels and field gradients, in VASP, 2 runs (174 to 175 atoms): 738 to 761 s each on 16 vCPUs (AMD EPYC, Intel Xeon).", "single points with a core hole in r²SCAN, then LAK, then HSE06, in VASP, 2 runs (175 atoms): 3,070 to 4,802 s each on 16 vCPUs (AMD EPYC, Intel Xeon).", "LAK ground state, with core levels and field gradients, in VASP (175 atoms): 604 s on 16 vCPUs (Intel Xeon).", "HSE06 ground state, with core levels and field gradients, in VASP (175 atoms): 3,309 s on 16 vCPUs (AMD EPYC)."]}